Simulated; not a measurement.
{"formula": "TaV2Te6", "space_group": "C2/m", "property": "relaxed structure and formation energy", "method": {"name": "r²SCAN+rVV10", "program": "dft", "known_error": "On layered crystals in our tests, it missed measured formation enthalpies by 0.08 eV per atom and volumes by 1.9% on average. Its competing phases and elements may have used one too. Put on one zero, their energies agreed within 0.13 meV per atom in nine of ten, but about one magnetic run in fifty ended in another state."}, "notes": ["DFT took every step of the relaxation. No distortion of lower symmetry was looked for, except any that an order of spins or orbitals brings, so the crystal may be unstable against one.", "The values with spin–orbit coupling rest on a further run, with no atom moved and the spins started along c. All the others leave it out.", "The hull is built from a list of measured and predicted phases of these elements, in the same method. Most of those were relaxed by a learned potential and then loosely by DFT, which in a few left the potential's cell as it was.", "In our tests the cohesive energies of 22 transition metals missed by 0.4 eV per atom on average, and a compound carries its elements' errors in proportion.", "The states at the Fermi level are averaged over about 0.1 eV.", "A label such as Te1 counts that element's sites, in the structure's order.", "The formation energy is relative to bcc Ta, bcc V and trigonal Te.", "Our list of phases has no other structure of this formula, so none was compared.", "r²SCAN+rVV10 can give a metal moments that are too large, or that the real one lacks, and can choose the wrong order."], "caution": "Some of these results are doubtful; see the notes after them.", "structure": {"cell": {"a": 14.685, "b": 3.653, "c": 9.296, "beta": 108.41}, "sites": [["Ta", "2a", 0, 0, 0], ["V", "4i", 0.3485, 0, 0.6849], ["Te", "4i", 0.0153, 0, 0.3081], ["Te", "4i", 0.2984, 0, 0.3727], ["Te", "4i", 0.3539, 0, 0.978]], "relaxed_in": "r²SCAN+rVV10", "before_relaxation": {"source": "a calculated one, made by putting other elements into a structure from the Materials Project or the Crystallography Open Database and relaxing it with the learned potential PET-OMat", "space_group": "C2/m", "cell": {"a": 15.965, "b": 3.541, "c": 9.543, "beta": 115.23}, "sites": [["Ta", "2a", 0, 0, 0], ["V", "4i", 0.3613, 0, 0.7102], ["Te", "4i", 0.021, 0, 0.3112], ["Te", "4i", 0.2844, 0, 0.383], ["Te", "4i", 0.3568, 0, 0.9794]]}}, "values": {"formation_energy_eV_per_atom": -0.448, "energy_above_hull_meV_per_atom": 59, "cohesive_energy_eV_per_atom": 4.14, "band_gap_eV": 0.0, "states_at_fermi_level_per_eV_per_atom": 0.37, "unenhanced_sommerfeld_coefficient_mJ_per_K2_per_mol_of_atoms": 0.88, "density_g_per_cm3": 7.36, "volume_Å3_per_atom": 26.28, "magnetic_order": "antiferromagnetic", "kind_of_order_is_decided_in_this_method": true, "net_moment_μB_per_formula_unit": 0.0, "formation_energy_with_spin_orbit_eV_per_atom": -0.447, "band_gap_with_spin_orbit_eV": 0.0, "states_at_fermi_level_with_spin_orbit_per_eV_per_atom": 0.37, "dimensions_of_bonding": 2, "is_polar": false, "nearest_neighbours_Å": {"V–Te": 2.69, "Ta–Te": 2.78}, "neighbours": {"Ta": "6 Te (4 at 2.78 and 2 at 2.80 Å), 4 V at 3.57 Å and 2 Ta at 3.65 Å [TaTe₆ octahedron, angles 82 to 98°]", "V": "6 Te at 2.69 to 2.76 Å [VTe₆ octahedron, angles 82 to 101°]", "Te1": "2 V at 2.69 Å and 1 Ta at 2.80 Å", "Te2": "3 V (2 at 2.75 and 1 at 2.76 Å)", "Te3": "1 V at 2.70 Å and 2 Ta at 2.78 Å"}, "shortest_distances_of_other_pairs_Å": {"V–V": 3.65}, "lowest_mixture_of_other_formulas": [{"formula": "VTe2", "space_group": "Pa-3", "share_of_atoms": 0.667, "formation_energy_eV_per_atom": -0.547, "structure_is_by_analogy": true}, {"formula": "TaTe2", "space_group": "C2/m", "share_of_atoms": 0.333, "formation_energy_eV_per_atom": -0.428, "structure_is_from": "the Materials Project"}], "energy_above_that_mixture_meV_per_atom": 59}, "notes_on_the_results": {"notes": ["Through its 6 Te, Ta shares edges with 2 Ta and 4 V. Through its 6 Te, V shares edges with 2 Ta and 4 V.", "The strongest bonds, judged by their lengths, form layers, and the shortest contact between those is Te–Te at 3.69 Å.", "Started from a learned potential's guess instead, DFT relaxes the crystal into another form, which isn't clearly lower."]}, "run_times": {"relaxation_and_ground_state": ["The learned potential PET-OMat, first guess at the structure, which DFT may not use (9 atoms): 15 s on 4 vCPUs (AMD EPYC).", "r²SCAN+rVV10 single point, 2 runs (9 atoms, spin-polarised): 21 s (40 k-points) and 27 s (60 k-points) on 4 vCPUs (AMD EPYC).", "r²SCAN+rVV10 single point, 44 runs (light settings): from 10 s (9 atoms, 225 k-points) to 80 s (18 atoms, 120 k-points, spin-polarised) on 16 vCPUs (AMD EPYC), summing to 18 min.", "r²SCAN+rVV10 relaxation, 14 runs (spin-polarised): from 15 s (9 atoms, 60 k-points, 4 steps) to 1.8 min (9 atoms, 432 k-points, 7 steps) on 16 vCPUs (AMD EPYC), summing to 12 min.", "r²SCAN+rVV10 single point with band energies (18 atoms, 216 k-points, bands at 147 k-points, spin-polarised): 2.4 min on 16 vCPUs (AMD EPYC).", "r²SCAN+rVV10 single point with density of states (18 atoms, 48 k-points, 384-point k-mesh for the density of states, spin-polarised): 46 s on 16 vCPUs (AMD EPYC).", "r²SCAN+rVV10+SOC single point with density of states (18 atoms, 48 k-points, 384-point k-mesh for the density of states): 22 min on 16 vCPUs (AMD EPYC).", "Together these used 15 vCPU-hours."]}}